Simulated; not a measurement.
{"formula": "Ce2Pt2In", "space_group": "P4/mbm", "property": "a calculation that gave no result", "of": {"calculation": "magnetocrystalline anisotropy", "settings": {"functional": "r2SCAN", "self-consistent": false}}, "method": {"name": "magnetocrystalline anisotropy, for the crystal as relaxed in r²SCAN", "program": "dft"}, "notes": ["The remaining notes are on the crystal's structure and ground state.", "r²SCAN leaves the 4f electron of trivalent Ce at the Fermi level, which can make an insulator a metal. A partly filled 4f shell has several states in r²SCAN, and a calculation can end in one that is up to 0.1 eV per atom above the lowest.", "r²SCAN can give a metal moments that are too large, or that the real one lacks, and can choose the wrong order."], "caution": "The crystal's structure or ground state is in some doubt; see the notes after the results.", "structure": {"cell": {"a": 7.853, "c": 3.818}, "sites": [["Ce", "4g", 0.1729, 0.6729, 0], ["Pt", "4h", 0.3689, 0.8689, 0.5], ["In", "2b", 0, 0, 0.5]], "relaxed_in": "r²SCAN", "starting_structure": "a calculated one from the Materials Project"}, "ground_state": {"method": "r²SCAN", "program": "dft", "energy_above_hull_meV_per_atom": 2, "magnetic_order": "antiferromagnetic"}, "notes_on_the_results": {"notes": ["The anisotropy is not settled, since the spins' response to spin–orbit coupling could not be solved.", "The remaining notes are on the crystal's structure and ground state.", "In its magnetic order, a distortion shifts atoms by up to 0.02 Å, which is averaged out in the structure that is given."]}, "run_times": {"this_calculation": ["r²SCAN single point with force-theorem magnetic anisotropy, stopped by an error (20 atoms, 5×5×5 k-mesh, spin-polarised): 2.8 min on 16 vCPUs (AMD EPYC)."]}}